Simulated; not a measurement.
{"formula": "NiS", "space_group": "R3m", "property": "relaxed structure and ground state", "method": {"name": "r²SCAN+D4", "program": "dft", "in_general": "The crystal is relaxed with density functional theory in a plane-wave PAW code, using r²SCAN+D4, with spin. That is r²SCAN, a meta-GGA functional, with the D4 correction for dispersion forces. DFT starts from a learned potential's guess (PET-MAD or PET-OMat) where that lies near the starting structure, and from the starting structure too where the guess goes far. A few collinear magnetic orders are tried wherever a moment survives, and the relaxation keeps the starting symmetry unless such an order lowers it. All this is at 0 K, for perfectly ordered crystals, without zero-point energy, spin–orbit coupling or a Hubbard U. D4 adds an attraction between pairs of atoms, whose strength goes by their elements, their numbers of neighbours and their estimated charges, and a term for triples. For many elements the pairs' strength can change abruptly with the number of neighbours, which put steps of up to 40 meV per atom in the energies of their measured crystals as we scaled the cells. Such steps turned up with Be, Na, Mg, K, Ca, Cr, Mn, Fe, Co, Ni, Rb, Sr, Tc, Ru, Pd, In, Sn, Cs, Ba, Eu, Re, Os, Tl and Pb, though seldom with some of them. Smaller ones, of up to about 7 meV per atom, also turned up with some of the other elements, most often Mo and W.", "caveats": ["In our tests, without D4, r²SCAN made most magnetic metals' net moments too large, a few by over half. A weak moment can be several times too large, and even a large one may not be real.", "The ground state's runs didn't search the filling of the open d or f shell, so a state of lower energy, perhaps with a gap, may have been missed."]}, "notes": ["In our tests, without D4, r²SCAN made most magnetic metals' net moments too large, a few by over half. A weak moment can be several times too large, and even a large one may not be real.", "The dispersion term of r²SCAN+D4 can change abruptly with an atom's number of neighbours. As we scaled measured crystals' cells, this put steps of up to 12 meV per atom in the energies of some with Ni. We didn't check this crystal or its elements' references for such a step. One could make its cell and energy wrong."], "structure": {"cell": {"a": 9.467, "c": 3.119}, "sites": [["Ni", "9b", 0.0878, 0.9122, 0], ["S", "9b", 0.2212, 0.7788, 0.1444]], "relaxed_in": "r²SCAN+D4", "starting_structure": "a measured one from the Crystallography Open Database", "before_relaxation": {"space_group": "R3m", "cell": {"a": 9.607, "c": 3.143}, "sites": [["Ni", "9b", 0.0877, 0.9123, 0], ["S", "9b", 0.2211, 0.7789, 0.1421]]}}, "values": {"volume_Å3_per_atom": 13.45, "density_g_per_cm3": 5.6, "formation_energy_eV_per_atom": -0.484, "band_gap_eV": 0.0, "magnetic_order": "antiferromagnetic", "net_spin_moment_μB_per_formula_unit": 0.0, "largest_atomic_spin_moment_μB": 0.29}, "measured": ["Measured at an unlisted temperature: a = 9.607 Å and c = 3.143 Å (Grice and Ferguson, The Canadian Mineralogist 12, 248, 1974; COD 9004078). The relaxed volume is 3.6% smaller. In the measured cell, the relaxed fractional coordinates put every atom within 0.01 Å of its measured place."], "notes_on_the_results": {"notes": ["Relaxed NiS: space group R3m, 6 atoms in the primitive cell, 13.45 Å³ per atom, 5.60 g/cm³", "Neighbours: Ni has 5 S (1 at 2.23, 2 at 2.24 and 2 at 2.34 Å) and 2 Ni at 2.49 Å. S has 5 Ni (1 at 2.23, 2 at 2.24 and 2 at 2.34 Å).", "Formation energy: −0.484 eV per atom, from ferromagnetic fcc Ni (space group Fm-3m) and orthorhombic S₈ (space group Fddd).", "Magnetism: undecided, since the lowest states are too close to rank with confidence. The results here are for one of them, which is antiferromagnetic, with no net moment. Spins are parallel out to 2.49 Å, and opposed in all of the Ni–Ni pairs at 3.12 Å and in all at 3.68 Å. The spins form alternating (001) layers, 1.0 Å apart. The moments within atomic spheres, whose radii are about 0.4 of each atom's shortest bond and so grow with it, are Ni ±0.29 μB. DFT often gives a metal weak moments that the real one lacks, so these may not be real.", "This is the lowest state found from seven collinear starts. On the structure relaxed from parallel spins, rougher runs with fewer k-points give the states these energies in meV per Ni, by the share of Ni–Ni pairs that are opposed: this order (all at 3.12 Å and all at 3.68 Å), −1.2; no moments, 0. With the full k-points, and relaxed only where that promised a gain, this state lies 1.0 meV per Ni below the state without moments. Relaxing this order promised next to no gain, so its structure is the one to which the parallel start relaxed.", "Band gap (r²SCAN+D4): none, so it is a metal. The density of states at the Fermi level, averaged over about 0.1 eV, is 0.42 per eV per atom."]}, "run_times": {"this_calculation": ["r²SCAN+D4 single point, 6 runs: from 6 s (6 atoms, 432 k-points, light settings) to 14 s (6 atoms, 432 k-points, spin-polarised, light settings) on 4 vCPUs (AMD EPYC), summing to 61 s.", "r²SCAN+D4 single point, 4 runs (12 atoms, spin-polarised): from 13 s to 23 s (both of those: 216 k-points, light settings) on 16 vCPUs, summing to 68 s.", "r²SCAN+D4 relaxation (6 atoms, 540 k-points, 5 steps): 9 s on 4 vCPUs (AMD EPYC).", "r²SCAN+D4 single point with band energies (12 atoms, 640 k-points, bands at 164 k-points, spin-polarised): 42 s on 16 vCPUs (Intel Xeon).", "Together these used 34 vCPU-minutes."]}}